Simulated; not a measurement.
{"formula": "LiPr2OsO6", "space_group": "P2_1/c", "property": "Bader charges", "method": {"name": "r²SCAN, with Bader's analysis of the density", "program": "our DFT code", "known_error": "In our tests on ten compounds of lanthanides with 4f in the core, our DFT code's charge on the lanthanide was 0.03 to 0.08 e higher than VASP's, and no other element's differed by more."}, "notes": ["A Bader charge is not an oxidation state: in a salt it's usually smaller, and in an alloy it also counts how the atoms share the space.", "Our own script averages the atoms' charges, and gives any maximum of the density on a bond between two like atoms of a non-metal or metalloid to those atoms.", "The values leave out spin–orbit coupling.", "The remaining notes are on the crystal's structure and ground state.", "Pr is calculated as trivalent, with its 4f electrons held in the core, so their moment and levels are left out. Its PAW file is pslibrary's, regenerated with an added f projector that was set by agreement with VASP.", "Pr's filled 4f level can really lie above the anions' bands, and narrow the gap greatly.", "With spin–orbit coupling a gap in r²SCAN is usually too narrow, so it needn't be nearer the real one than the gap without.", "The ground state's values with spin–orbit coupling are our DFT code's without it, plus the changes that VASP finds in r²SCAN, since our DFT code can't add it with our PAW files that hold 4f electrons in the core.", "The magnetic orders were compared without spin–orbit coupling, which is strong on Os, and can change which is lowest.", "r²SCAN can choose the wrong magnetic order, or give one to a crystal that really has none."], "caution": "The crystal's structure or ground state is in some doubt; see the notes after the results.", "values": {"mean_charges_e": {"Li": 0.91, "Pr": 2.23, "Os": 2.25, "O": -1.27}, "mean_basin_volumes_Å3": {"Li": 2.9, "Pr": 16.5, "Os": 10.4, "O": 12.8}}, "structure": {"cell": {"a": 5.486, "b": 5.748, "c": 9.505, "beta": 124.84}, "sites": [["Li", "2a", 0, 0, 0], ["Pr", "4e", 0.2348, 0.0622, 0.7489], ["Os", "2d", 0.5, 0, 0.5], ["O", "4e", 0.1661, 0.1917, 0.4556], ["O", "4e", 0.2636, 0.7154, 0.4517], ["O", "4e", 0.3448, 0.0248, 0.2566]], "relaxed_in": "r²SCAN", "starting_structure": "a calculated one from the Materials Project"}, "ground_state": {"method": "r²SCAN", "program": "our DFT code", "energy_above_hull_meV_per_atom": 0, "magnetic_order_without_4f_moments": "antiferromagnetic"}, "notes_on_the_results": {"notes": ["The remaining notes are on the crystal's structure and ground state.", "The ground state's band edges weren't searched for again with spin–orbit coupling, so its gap with that may be too wide.", "Without a U, the gap in r²SCAN of a compound with moments on an open d shell can be several times too narrow."]}, "run_times": {"this_property": ["Our DFT code, r²SCAN single point with Bader charges (40 atoms, 96 k-points, spin-polarised): 1.7 min on 16 vCPUs (AMD EPYC)."]}}